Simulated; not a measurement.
{"formula": "Tl", "space_group": "P6_3/mmc", "property": "relaxed structure and ground state", "method": {"name": "HSEsol", "program": "dft", "in_general": "The crystal is relaxed with density functional theory in a plane-wave PAW code, using HSEsol, a hybrid of PBEsol with a quarter of exact exchange at short range, with spin. DFT starts from a learned potential's guess (PET-MAD or PET-OMat) where that lies near the starting structure, and from the starting structure too where the guess goes far. A few collinear magnetic orders are tried wherever a moment survives, and the relaxation keeps the starting symmetry unless such an order lowers it. All this is at 0 K, for perfectly ordered crystals, without zero-point energy, spin–orbit coupling, a Hubbard U or long-range dispersion forces. Here r²SCAN relaxes each crystal first and searches its magnetic orders. HSEsol then relaxes it again on a coarser k-mesh, and its energy is corrected to the usual mesh by the change that r²SCAN shows between the two. In HSE06, where we tested it, that leaves an error of about 2 meV per atom in an insulator, and up to 20 in a metal. Where both functionals give a crystal no moments and a gap of over 0.15 eV, and r²SCAN shows that the coarser mesh displaces its structure, that is corrected in the same way.", "caveats": ["HSEsol keeps HSE06's screening length, which HSE06's authors chose partly by its agreement with 13 solids' measured band gaps."]}, "notes": ["HSEsol began from r²SCAN's result, and ran on a coarser k-mesh. Its energy is corrected to the usual mesh by the change that r²SCAN shows between the two, which in a metal leaves it uncertain by 5 to 20 meV per atom."], "structure": {"cell": {"a": 3.486, "c": 5.408}, "sites": [["Tl", "2c", "1/3", "2/3", 0.25]], "relaxed_in": "HSEsol", "starting_structure": "a measured one from the Crystallography Open Database", "before_relaxation": {"space_group": "P6_3/mmc", "cell": {"a": 3.456, "c": 5.525}, "sites": [["Tl", "2c", "1/3", "2/3", 0.25]]}}, "values": {"volume_Å3_per_atom": 28.46, "density_g_per_cm3": 11.93, "formation_energy_eV_per_atom": 0.0, "band_gap_eV": 0.0, "magnetic_order": "none"}, "measured": ["Measured at 297 K: a = 3.456 Å and c = 5.525 Å (Wyckoff, Crystal Structures, volume 1, 1963; COD 9008519). The relaxed volume is 0.4% smaller."], "notes_on_the_results": {"notes": ["Relaxed Tl: space group P6_3/mmc, 2 atoms in the primitive cell, 28.46 Å³ per atom, 11.93 g/cm³", "Neighbours: Tl has 12 Tl (6 at 3.37 and 6 at 3.49 Å) [anticuboctahedron].", "Formation energy: 0.000 eV per atom, from hcp Tl (space group P6_3/mmc).", "Magnetism: no moments.", "r²SCAN had relaxed the crystal to 30.10 Å³ per atom.", "Band gap (HSEsol): none, so it is a metal."]}, "run_times": {"this_calculation": ["r²SCAN single point, 3 runs (2 atoms): from 3 s (847 k-points) to 7 s (4,332 k-points) on 4 vCPUs, summing to 15 s.", "r²SCAN relaxation, 2 runs (2 atoms, 6 steps): 13 s (1,764 k-points) and 18 s (4,332 k-points) on 4 vCPUs.", "HSEsol relaxation (2 atoms, 847 k-points, 5 steps): 74 s on 16 vCPUs (AMD EPYC).", "Together these used 23 vCPU-minutes."]}}